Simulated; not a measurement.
{"material": "LuCu2", "structure_type": "space group Imma", "space_group": "Imma (74)", "method": "Plane-wave PAW DFT, on a perfect, fully ordered crystal. r²SCAN, PBEsol and RPBE each relaxed it at 0 K within its space group, and searched its primitive cell for a lower electronic or magnetic state. Each keeps its own lattice. The main method is r²SCAN, whose lattice and moments any further method takes, with no such search. Spin–orbit coupling is left out unless it's named. Each film or square line is a flawless single crystal at 295 K, with the bulk's bands, and with walls that are assumed to scatter every electron diffusely. Grain boundaries, liners, surface states and confinement are left out, so the narrowest widths only show that model's limit. It's solved in the relaxation-time approximation, in which each state takes the transport time of the nearest patch of the Fermi surface in the bulk's full Boltzmann solution for scattering by phonons. A mean is over 192 evenly spread orientations, as for long grains in series.", "lab_check": "This model passed its lab check on elemental metals' films. With diffuse faces the main method differed from 16 measured rises in resistivity of thin single-crystal films, of 6 elemental metals and nearly all from one laboratory, by 39% on average (12 too low), where our limit for passing is 50%, and gave about half of the one magnet's. It differed from 12 less certain values by a factor of 1.5 on average. An earlier study of this model missed a stricter limit on more films. Lines are unchecked. No compound has a firm check.", "conventional_cell_by_method": {"r²SCAN": {"a_A": 4.2166, "b_A": 6.5895, "c_A": 7.1609}, "PBEsol": {"a_A": 4.1819, "b_A": 6.5138, "c_A": 7.1482}, "RPBE": {"a_A": 4.2979, "b_A": 6.7483, "c_A": 7.3675}}, "primitive_cell_in_r²SCAN": {"vectors_A": [[-2.1083, 3.2947, 3.5804], [2.1083, -3.2947, 3.5804], [2.1083, 3.2947, -3.5804]], "fractional_sites": [["Lu", 0.2978, 0.0478, 0.25], ["Lu", 0.7022, 0.9522, 0.75], ["Cu", 0.7178, 0.6645, 0.0533], ["Cu", 0.1113, 0.6645, 0.4467], ["Cu", 0.8887, 0.3355, 0.5533], ["Cu", 0.2822, 0.3355, 0.9467]]}, "largest_difference_from_a_fuller_solution_on_the_Cartesian_axes_at_5_to_20_nm_percent": {"r²SCAN": 0.6, "PBEsol": 1.0, "RPBE": 0.7, "r²SCAN with spin–orbit coupling": 0.8}, "widths_nm": [2, 3, 4, 5, 7, 10, 15, 20, 30, 50], "mean_resistivity_uohm_cm": {"r²SCAN": {"bulk": 20.1, "film": [52.5, 42.6, 37.3, 33.9, 30.0, 27.0, 24.6, 23.4, 22.2, 21.4], "line": [87.3, 65.2, 54.0, 47.2, 39.3, 33.4, 28.8, 26.5, 24.3, 22.5]}, "PBEsol": {"bulk": 18.6, "film": [51.5, 41.5, 36.1, 32.8, 28.8, 25.7, 23.2, 22.0, 20.8, 19.8], "line": [87.3, 64.8, 53.4, 46.4, 38.4, 32.3, 27.6, 25.2, 22.9, 21.1]}, "RPBE": {"bulk": 18.1, "film": [51.7, 41.5, 36.0, 32.6, 28.5, 25.3, 22.8, 21.6, 20.3, 19.4], "line": [88.9, 65.7, 53.9, 46.7, 38.4, 32.2, 27.3, 24.9, 22.5, 20.6]}, "r²SCAN with spin–orbit coupling": {"bulk": 21.4, "film": [55.1, 44.7, 39.2, 35.7, 31.6, 28.5, 26.0, 24.7, 23.5, 22.6], "line": [91.0, 68.1, 56.5, 49.4, 41.3, 35.1, 30.3, 28.0, 25.6, 23.8]}}, "least_and_most_of_the_orientations_tried_in_r²SCAN_uohm_cm": {"film": {"5 nm": [17.2, 46.7], "10 nm": [15.0, 36.0], "20 nm": [13.9, 30.8]}, "line": {"5 nm": [22.8, 63.0], "10 nm": [17.7, 44.2], "20 nm": [15.2, 34.8]}}, "by_top_face_in_r²SCAN_uohm_cm": {"(001), with the current along [100]": {"film": {"5 nm": 18.7, "10 nm": 15.7, "20 nm": 14.2}, "line": {"5 nm": 22.8, "10 nm": 17.7, "20 nm": 15.2}}, "(001), with the current at right angles to [100]": {"film": {"5 nm": 30.2, "10 nm": 26.0, "20 nm": 23.6}, "line": {"5 nm": 37.2, "10 nm": 29.5, "20 nm": 25.3}}, "(100), with the current along [010]": {"film": {"5 nm": 28.2, "10 nm": 24.8, "20 nm": 22.9}, "line": {"5 nm": 37.2, "10 nm": 29.5, "20 nm": 25.3}}, "(100), with the current at right angles to [010]": {"film": {"5 nm": 44.6, "10 nm": 35.6, "20 nm": 30.8}, "line": {"5 nm": 62.8, "10 nm": 44.1, "20 nm": 34.8}}, "(010), with the current along [100]": {"film": {"5 nm": 17.2, "10 nm": 15.0, "20 nm": 13.9}, "line": {"5 nm": 22.8, "10 nm": 17.7, "20 nm": 15.2}}, "(010), with the current at right angles to [100]": {"film": {"5 nm": 41.0, "10 nm": 34.0, "20 nm": 30.2}, "line": {"5 nm": 62.8, "10 nm": 44.1, "20 nm": 34.7}}, "(110), with the current along [1-11]": {"film": {"5 nm": 42.3, "10 nm": 31.9, "20 nm": 26.7}, "line": {"5 nm": 52.4, "10 nm": 37.1, "20 nm": 29.4}}, "(110), with the current at right angles to [1-11]": {"film": {"5 nm": 43.1, "10 nm": 32.7, "20 nm": 27.5}, "line": {"5 nm": 53.7, "10 nm": 38.0, "20 nm": 30.2}}, "(101), with the current along [11-1]": {"film": {"5 nm": 35.2, "10 nm": 28.7, "20 nm": 25.4}, "line": {"5 nm": 52.5, "10 nm": 37.1, "20 nm": 29.3}}, "(101), with the current at right angles to [11-1]": {"film": {"5 nm": 33.2, "10 nm": 27.5, "20 nm": 24.6}, "line": {"5 nm": 51.4, "10 nm": 36.1, "20 nm": 28.5}}, "(011), with the current along [100]": {"film": {"5 nm": 17.8, "10 nm": 15.3, "20 nm": 14.0}, "line": {"5 nm": 22.9, "10 nm": 17.7, "20 nm": 15.2}}, "(011), with the current at right angles to [100]": {"film": {"5 nm": 38.1, "10 nm": 31.3, "20 nm": 27.6}, "line": {"5 nm": 52.5, "10 nm": 38.3, "20 nm": 30.9}}, "(111), with the current along [1-10]": {"film": {"5 nm": 35.8, "10 nm": 27.2, "20 nm": 22.7}, "line": {"5 nm": 48.9, "10 nm": 33.3, "20 nm": 25.6}}, "(111), with the current at right angles to [1-10]": {"film": {"5 nm": 39.0, "10 nm": 31.7, "20 nm": 27.8}, "line": {"5 nm": 55.9, "10 nm": 39.8, "20 nm": 31.7}}}, "mean_resistivity_of_a_10_nm_line": {"range_across_methods_as_percent_of_their_mean": 8.9, "over_copper's_in_the_same_functional": {"r²SCAN": 4.11, "PBEsol": 4.03, "RPBE": 3.71, "r²SCAN with spin–orbit coupling": 4.32}}, "mean_resistivity_of_a_5_nm_line": {"range_across_methods_as_percent_of_their_mean": 6.4, "over_copper's_in_the_same_functional": {"r²SCAN": 3.25, "PBEsol": 3.23, "RPBE": 3.03, "r²SCAN with spin–orbit coupling": 3.41}}, "run_times": ["r²SCAN relaxation of the crystal, with a search for lower electronic states, in the DFT code (6 atoms): 1,392 s on 32 vCPUs (Intel Xeon).", "relaxation of the crystal, with no result as it ran out of memory: 421 s on 32 vCPUs (Intel Xeon).", "PBEsol relaxation of the crystal, with a search for lower electronic states, in the DFT code (6 atoms): 46 s on one H100.", "RPBE relaxation of the crystal, with a search for lower electronic states, in the DFT code (6 atoms): 661 s on 32 vCPUs (Intel Xeon).", "r²SCAN phonons and phonon-limited resistivity, in the DFT code (6 atoms): 6,379 s on 32 vCPUs (Intel Xeon).", "PBEsol phonons and phonon-limited resistivity, in the DFT code (6 atoms): 1,892 s on 32 vCPUs (Intel Xeon).", "RPBE phonons and phonon-limited resistivity, in the DFT code (6 atoms): 3,044 s on 32 vCPUs (AMD EPYC 9755).", "r²SCAN with spin–orbit coupling phonons and phonon-limited resistivity, in the DFT code (6 atoms): 40,691 s on 32 vCPUs (Intel Xeon)."]}